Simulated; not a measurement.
{"formula": "MnFeRu2", "space_group": "P4/mmm", "property": "relaxed structure and formation energy", "method": {"name": "r²SCAN", "program": "dft", "known_error": "On magnetic metals in our tests, it missed measured formation enthalpies by 0.08 eV per atom and volumes by 2% on average. Its competing phases and elements may have used any of our builds. Put on one zero, their energies agreed within 0.13 meV per atom in nine of ten, but about one magnetic run in fifty ended in another state."}, "notes": ["A learned potential took the relaxation's first steps, and DFT finished it. No distortion of lower symmetry was looked for, except any that an order of spins or orbitals brings, so the crystal may be unstable against one.", "The hull is built from a list of measured and predicted phases of these elements, in the same method. Most of those were relaxed by a learned potential and then loosely by DFT, which in a few left the potential's cell as it was.", "In our tests the cohesive energies of 22 transition metals missed by 0.4 eV per atom on average, and a compound carries its elements' errors in proportion.", "The states at the Fermi level are averaged over about 0.1 eV.", "The formation energy is relative to antiferromagnetic δ-Mn (lower in r²SCAN than its usual form), ferromagnetic bcc Fe and hcp Ru.", "r²SCAN puts the magnetic metals Cr, Fe and Co too low in energy beside many of their compounds, so one that has been made can seem unstable, most of all where that element is among its competing phases. In our tests, the formation energies of CoSb, Co₂P, Zr₂Co, HfCo₂, FeGe, FeSi and Cr₃Si lay about 0.1 to 0.2 eV per atom above measured ones, but those of Pt's alloys with Cr or Fe (CrPt₃, FePt, FePt₃ and Fe₃Pt) lay about as far below.", "r²SCAN can give a metal moments that are too large, or that the real one lacks, and can choose the wrong order."], "caution": "Some of these results are doubtful; see the notes after them.", "values": {"formation_energy_eV_per_atom": -0.022, "energy_above_hull_meV_per_atom": 39, "cohesive_energy_eV_per_atom": 5.14, "band_gap_eV": 0.0, "states_at_fermi_level_per_eV_per_atom": 0.71, "unenhanced_sommerfeld_coefficient_mJ_per_K2_per_mol_of_atoms": 1.68, "density_g_per_cm3": 9.83, "volume_Å3_per_atom": 13.22, "magnetic_order": "antiferromagnetic", "kind_of_order_is_decided_in_this_method": true, "net_moment_μB_per_formula_unit": 0.0, "dimensions_of_bonding": 3, "is_polar": false, "nearest_neighbours_Å": {"Fe–Ru": 2.58, "Mn–Ru": 2.58}, "neighbours": {"Mn": "8 Ru at 2.58 Å, 4 Fe at 2.97 Å and 2 Mn at 3.00 Å", "Fe": "8 Ru at 2.58 Å, 4 Mn at 2.97 Å and 2 Fe at 3.00 Å", "Ru": "4 Mn at 2.58 Å, 4 Fe at 2.58 Å and 6 Ru (4 at 2.97 and 2 at 3.00 Å)"}, "lowest_mixture_of_other_formulas": [{"formula": "MnRu", "space_group": "Pm-3m", "share_of_atoms": 0.5, "formation_energy_eV_per_atom": -0.122, "structure_is_by_analogy": true}, {"formula": "Fe", "share_of_atoms": 0.25}, {"formula": "Ru", "share_of_atoms": 0.25}], "energy_above_that_mixture_meV_per_atom": 39}, "structure": {"cell": {"a": 4.197, "c": 3.003}, "sites": [["Mn", "1a", 0, 0, 0], ["Fe", "1c", 0.5, 0.5, 0], ["Ru", "2e", 0, 0.5, 0.5]], "relaxed_in": "r²SCAN", "before_relaxation": {"source": "a calculated one from the Alexandria database", "space_group": "P4/mmm", "cell": {"a": 3.784, "c": 3.61}, "sites": [["Mn", "1a", 0, 0, 0], ["Fe", "1c", 0.5, 0.5, 0], ["Ru", "2e", 0, 0.5, 0.5]]}}, "notes_on_the_results": {"notes": ["The crystal's relaxation moved far from the starting structure.", "Another structure of this formula, one built by analogy in space group Fm-3m, lies 1 meV per atom above the crystal, which counts as a tie, and has nearly the same volume."]}, "run_times": {"relaxation_and_ground_state": ["The learned potential PET-OMat, first guess at the structure, which DFT may not use (4 atoms): 8 s on 4 vCPUs (Intel Xeon).", "r²SCAN single point, 18 runs (spin-polarised): from 5 s (4 atoms, 180 k-points) to 29 s (8 atoms, 512 k-points, light settings) on 4 vCPUs (AMD EPYC), summing to 4.7 min.", "r²SCAN single point, 4 runs (spin-polarised): from 12 s (16 atoms, 256 k-points, light settings) to 54 s (16 atoms, 1,024 k-points) on 16 vCPUs (AMD EPYC), summing to 1.9 min.", "r²SCAN relaxation, 3 runs (4 atoms, spin-polarised): from 14 s (686 k-points, 4 steps) to 28 s (700 k-points, 11 steps) on 4 vCPUs (AMD EPYC), summing to 58 s.", "r²SCAN relaxation, 7 runs (spin-polarised): from 16 s (8 atoms, 350 k-points, 7 steps) to 40 s (8 atoms, 2,048 k-points, 4 steps) on 16 vCPUs (AMD EPYC), summing to 2.6 min.", "r²SCAN single point (4 atoms, 864 k-points, spin-polarised, light settings): 20 s on 4 vCPUs (AMD EPYC).", "r²SCAN single point with band energies (16 atoms, 1,024 k-points, bands at 202 k-points, spin-polarised): 76 s on 16 vCPUs (AMD EPYC).", "Together these used 1.9 vCPU-hours."]}}